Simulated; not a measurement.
{"formula": "C9H16O", "space_group": "P3_1", "property": "orbital make-up of the electronic states", "method": {"name": "r²SCAN+rVV10, with Löwdin's projections of the states", "program": "our DFT code", "known_error": "In our tests on 61 crystals, our DFT code and VASP agreed within 0.05 eV on a centre and 1 point on a share nine times in ten, but another choice of orbitals often changes a share by 10 to 60% of itself, and typically moves a centre by 0.1 eV, or by 0.3 for an early metal's d and 0.7 for a metal's p."}, "notes": ["Our DFT code projects the states on free atoms' orbitals, made orthogonal by Löwdin's method, and our own script averages over energy, so counts and shares are approximate.", "A shell's centre is the mean energy of the middle 80% of its filled states, over all its element's atoms, and its marks are the means around their 10% and 90% points. Its count includes its share of the bonds, so a formally empty shell has one too.", "What a shell has below the lowest energy that is counted, as in the 2s bands of N, O and F, is left out, so its count can be short.", "Energies are from the valence-band top, and states are counted down to −12 eV. A shell may have gaps between its marks, so its centre is a mean and needn't be a level. Weight in a distant band can pull a mark far out, and the centre too.", "The shares of the highest filled and the lowest empty state are means over any states that are degenerate with them. Those within 0.3 eV can differ, since a flatter band nearby can outweigh that state.", "The remaining notes are on the crystal's structure and ground state.", "In a crystal of molecules, the gap in r²SCAN+rVV10 was typically 35 to 45% narrower than by G₀W₀ in our tests."], "caution": "Some of these results are doubtful; see the notes after them.", "structure": {"cell": {"a": 10.27, "c": 6.343}, "sites": [["C", "3a", 0.0214, 0.4621, -0.0135], ["C", "3a", 0.1204, 0.4801, 0.4175], ["C", "3a", 0.1222, 0.36, 0.2725], ["C", "3a", 0.1384, 0.4149, 0.0457], ["C", "3a", 0.2309, 0.0594, 0.2072], ["C", "3a", 0.2881, 0.1508, 0.8411], ["C", "3a", 0.2984, 0.0456, 0], ["C", "3a", 0.4509, 0.0506, 0.04], ["C", "3a", 0.529, 0.4591, 0.5067], ["H", "3a", 0.0223, 0.2439, 0.658], ["H", "3a", 0.0765, 0.5697, 0.9039], ["H", "3a", 0.1287, 0.3272, 0.9381], ["H", "3a", 0.118, 0.0422, 0.181], ["H", "3a", 0.1199, 0.7988, 0.9752], ["H", "3a", 0.1472, 0.4722, 0.5815], ["H", "3a", 0.187, 0.597, 0.3654], ["H", "3a", 0.1702, 0.1196, 0.8186], ["H", "3a", 0.2523, 0.5101, 0.0252], ["H", "3a", 0.3007, 0.1717, 0.2741], ["H", "3a", 0.3346, 0.1503, 0.6874], ["H", "3a", 0.3475, 0.2665, 0.9002], ["H", "3a", 0.4102, 0.3806, 0.5436], ["H", "3a", 0.4413, 0.0594, 0.541], ["H", "3a", 0.5234, 0.1259, 0.1643], ["H", "3a", 0.6018, 0.3164, 0.5649], ["O", "3a", 0.5965, 0.3726, 0.4426]], "relaxed_in": "r²SCAN+rVV10", "starting_structure": "a measured one from the Crystallography Open Database"}, "values": {"filled_shells": {"C 2p": {"electrons_per_atom": 3.0, "centre_eV": -3.78, "lower_mark_eV": -7.9, "upper_mark_eV": -1.0}, "H 1s": {"electrons_per_atom": 0.7, "centre_eV": -4.62, "lower_mark_eV": -9.9, "upper_mark_eV": -1.2}, "O 2p": {"electrons_per_atom": 4.7, "centre_eV": -3.29, "lower_mark_eV": -7.7, "upper_mark_eV": -0.2}}, "shares_within_0.3_eV_of_the_valence_band_top_percent": {"C 2p": 42, "O 2p": 39, "H 1s": 17, "the rest": 2}, "shares_within_0.3_eV_of_the_conduction_band_bottom_percent": {"H 1s": 43, "C 2p": 14, "O 2p": 1, "the rest": 42}, "shares_of_the_highest_filled_state_percent": {"C 2p": 41, "O 2p": 40, "H 1s": 18, "the rest": 1}, "shares_of_the_lowest_empty_state_percent": {"H 1s": 44, "C 2p": 13, "O 2p": 1, "the rest": 42}}, "ground_state": {"method": "r²SCAN+rVV10", "program": "our DFT code", "energy_above_hull_meV_per_atom": 115, "magnetic_order": "none"}, "notes_on_the_results": {"notes": ["The rest of the states lies in shells that aren't named, such as most elements' outer s, or in no orbital, as between the atoms. At the conduction-band bottom it is so large that the named shells are a poor description.", "The remaining notes are on the crystal's structure and ground state.", "Its volume ends 8% smaller than in the measured structure from which it began. The calculation leaves out thermal and zero-point expansion."]}, "run_times": {"this_property": ["Our DFT code, r²SCAN+rVV10 single point with density of states (78 atoms, 36 k-points, 441-point k-mesh for the density of states): 2.5 min on 16 vCPUs (Intel Xeon)."]}}